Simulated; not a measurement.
{"formula": "BaAu2GeSe3S", "space_group": "P1", "property": "refractive index and optical absorption", "method": {"name": "r²SCAN+rVV10 by independent particles, moved to HSE06's gap, without excitons, local fields, phonons or spin–orbit coupling", "program": "dft", "known_error": "In our tests on 54 crystals with direct gaps over 1.2 eV, it missed the refractive index measured below the gap by 3% on average, while Abbe numbers were about a quarter too high, and absorption near the edge was often only half the measured."}, "notes": ["If p, d or f levels of Au form a band edge, spin–orbit coupling mixes them, which can brighten a weak or forbidden transition, though not one that parity forbids, and can shrink the spread between polarisations.", "The onsets share the error of HSE06's gap. In our tests on 150 semiconductors to which it gave 1 to 4 eV, HSE06 missed the measured gap by 0.3 eV on average, and was up to about 1 eV too narrow in ionic ones.", "Coordinates of k are in the reciprocal axes of the conventional cell."], "caution": "Some of these results are doubtful; see the notes after them.", "structure": {"cell": {"a": 6.605, "b": 6.539, "c": 6.601, "alpha": 77.55, "beta": 59.74, "gamma": 60.65}, "sites": [["Ba", "1a", 0, 0, 0], ["Au", "1a", 0.4775, 0.3375, 0.6877], ["Au", "1a", 0.5014, 0.6854, 0.3264], ["Ge", "1a", -0.0007, 0.5015, 0.5115], ["Se", "1a", 0.3769, 0.4917, 0.1614], ["Se", "1a", 0.6251, 0.849, 0.5204], ["Se", "1a", 0.9589, 0.1625, 0.5011], ["S", "1a", 0.0226, 0.508, 0.8376]], "relaxed_in": "r²SCAN+rVV10", "starting_structure": "a calculated one from the Open Quantum Materials Database"}, "values": {"refractive_index_at_long_wavelengths": 2.7, "electronic_permittivity": 7.26, "refractive_index_at_589_nm": 3.01, "refractive_index_at_589_nm_by_polarisation": {"at 43° from c": 2.83, "nearly perpendicular to the bc plane": 3.06, "at 32° from b": 3.14}, "birefringence_at_long_wavelengths": 0.218, "birefringence_at_589_nm": 0.315, "abbe_number": null, "onset_of_direct_absorption_at_1_per_μm_eV": 2.3, "onset_above_band_gap_eV": 1.05, "onset_of_direct_absorption_at_10_per_μm_eV": 2.79, "direct_absorption_at_589_nm_per_μm": 0.57, "efficiency_of_an_ideal_solar_cell_0.5_μm_thick_by_direct_absorption_percent": 13.8}, "ground_state": {"method": "r²SCAN+rVV10", "program": "dft", "energy_above_hull_meV_per_atom": 25, "magnetic_order": "none"}, "notes_on_the_results": {"notes": ["Every transition is moved up by 0.45 eV, which makes the least direct gap 1.25 eV, as in HSE06. That is also its band gap.", "The transition across r²SCAN+rVV10's least direct gap, at the zone-boundary point k = (0, 0.5, −0.5), is weak: its Kane energy 2|p|²/m is 0.09 eV, as a mean over polarisations. The first transition at that point whose mean Kane energy is 1 eV or more lies 1.60 eV higher.", "Direct absorption that is under 1 per μm, but can still matter in a thick piece, begins at the least direct gap of 1.25 eV.", "Some polarisation reaches 1 per μm at 2.22 eV, and at 2.35 eV all of them do, a spread of 0.14 eV. The first polarisation lies at 6° from b and the last at 48° from c, 64° apart.", "Up to 8 eV, the mean ε₂, smoothed, has peaks of 8.4 at 3.7 eV, 8.2 at 4.7 eV and 8.8 at 6.0 eV.", "Light of 589 nm lies above the direct gap, so the index there is the real part of a complex one, which we haven't tested and which can change fast with the wavelength. The mean index rises by 0.3122 from 656 to 486 nm, for an Abbe number of 6.5, which doesn't count, since the crystal absorbs at or near those wavelengths.", "Sunlight (AM1.5G) offers 37.6 mA/cm² above the band gap of 1.25 eV, of which a film 500 nm thick on a mirror, with no reflection at its front, absorbs 16.1. With only the radiative loss of a perfect absorber with that gap, a film's efficiency would be 13.8%.", "The remaining notes are on the crystal's structure and ground state.", "At its size, the gap in r²SCAN+rVV10 is typically 20 to 40% too narrow, by our tests, and can be under half the real one."]}, "run_times": {"this_property": ["HSE06 single point with band energies (8 atoms, 4×4×4 k-mesh, bands at 2 k-points): 41 s on 16 vCPUs (AMD EPYC).", "r²SCAN+rVV10 single point with independent-particle optics, 2 runs (8 atoms, 180 k-points): 34 s (1 k-point for the optics, 18 empty bands) and 3.0 min (44 empty bands) on 16 vCPUs (AMD EPYC).", "Together these used 68 vCPU-minutes."]}}